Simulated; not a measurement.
{"formula": "NaLa2WO6", "space_group": "P2_1/c", "property": "magnetic ordering temperature, exchange couplings and magnons", "method": {"name": "r²SCAN+U (U = 3 eV on W) fit to collinear orders' energies, with a classical Monte Carlo", "program": "The DFT code and UppASD 6.0.2", "known_error": "On oxides and fluorides with a U it was mostly too low, and came within a quarter of the measured ordering temperature for 7 of 9 in our first test but only 1 of 11 in a second, where it gave 0.1 to 2 times the measured one, and it was far too high for a ferromagnetic iodide."}, "notes": ["These values belong to the calculated collinear order, which may well not be the real one, and another order would have others.", "The couplings are from the energies of collinear orders, with the relaxed crystal held. 17 runs were made, in cells of up to 40 atoms. The k-meshes have 16 to 36 points.", "The magnons are from linear spin-wave theory without anisotropy.", "The Curie–Weiss temperature is much rougher than an ordering temperature, and can have the wrong sign where couplings compete.", "A coupling's neighbours are the number of such pairs that an atom of its first site has, on average.", "With the same couplings, quantum spins S would have mean-field and Curie–Weiss temperatures (S + 1)/S times as large as these classical ones.", "With a U the couplings and magnons may still be too strong. Classical spins order too low, which can hide that in the temperature.", "The values leave out spin–orbit coupling.", "The remaining notes are on the crystal's structure and ground state.", "The gap in r²SCAN+U may be too narrow, but a U on Mo or W can also open a gap in a crystal that is really a metal.", "The magnetic orders were compared without spin–orbit coupling, which is strong on W, and can change which is lowest.", "r²SCAN+U can choose the wrong magnetic order, or give one to a crystal that really has none.", "A U can give moments to a compound with one d electron that really has none, as it does the metal SrVO₃, and VO₂, whose ions really pair."], "caution": "Some of these results are doubtful; see the notes after them.", "values": {"neel_temperature_K": 4.3, "mean_field_temperature_K": 6.1, "curie_weiss_temperature_K": 3.5, "model_keeps_the_order": true, "magnon_bandwidth_meV": 5.6, "fastest_magnon_speed_km_per_s": 1.0, "slowest_magnon_speed_km_per_s": 0.41, "mean_spins_with_what_they_induce_μB": {"W": 1.0}, "chief_couplings": [{"pair": "W–W", "distance_Å": 5.69, "neighbours": 2, "spins": "parallel", "J_meV": 0.18}, {"pair": "W–W", "distance_Å": 5.76, "neighbours": 4, "spins": "opposed", "J_meV": -0.04}, {"pair": "W–W", "distance_Å": 5.79, "neighbours": 4, "spins": "opposed", "J_meV": -0.04}, {"pair": "W–W", "distance_Å": 5.9, "neighbours": 2, "spins": "parallel", "J_meV": 0.44}]}, "structure": {"cell": {"a": 5.694, "b": 5.898, "c": 9.885, "beta": 124.67}, "sites": [["Na", "2a", 0, 0, 0], ["La", "4e", 0.2341, 0.0644, 0.7476], ["W", "2d", 0.5, 0, 0.5], ["O", "4e", 0.1652, 0.1697, 0.453], ["O", "4e", 0.2594, 0.7221, 0.4312], ["O", "4e", 0.3822, 0.0395, 0.2691]], "relaxed_in": "r²SCAN+U (U = 3 eV on W)", "starting_structure": "a calculated one from the Alexandria database"}, "ground_state": {"method": "r²SCAN+U", "program": "dft", "energy_above_hull_meV_per_atom": 8, "magnetic_order": "antiferromagnetic", "kind_of_order_is_decided_in_this_method": false}, "notes_on_the_results": {"notes": ["They are fitted to E = −Σ J e·e over pairs of unit vectors, so a positive J favours parallel spins. There are 6 couplings, out to 8.2 Å, which take in those of longer bonds. Of the couplings, 2 are too small to tell from none, and taken as none. The fit has no separate term for one bond within that reach, at 8.20 Å, so its coupling is either missing or taken in by others. The fit misses the energies by 0.01 meV per spin, where those energies span 1.4 meV per spin.", "All of one atom's couplings add up to: W +1.58 meV. In such a sum each counts as positive where it favours this order. In the model, parallel spins lie 0.33 meV per spin above this order, with the structure held.", "In the model this order is stable against every small turn, so no spiral, canting or other order lies lower.", "The remaining notes are on the crystal's structure and ground state.", "The lowest calculated mixture of competing phases rests on the fitted energy of W, with which that metal's compounds are usually off by 0.1 eV for each of its atoms, and seldom by over 0.3. Alloys and other metal-rich compounds of W are left out in r²SCAN+U, and one of them might lower the mixture.", "The magnetic order is undecided, since the lowest states are too close to rank with confidence.", "The gap depends on the order: in r²SCAN+U and on the same k-points, another state, with a net moment of 1.0 μB per formula unit, has a gap that is 0.26 eV narrower."]}, "run_times": {"this_property": ["r²SCAN+U single point, 16 runs (spin-polarised): from 9 s (20 atoms, 36 k-points) to 34 s (40 atoms, 16 k-points) on 16 vCPUs (Intel Xeon), summing to 6.3 min.", "r²SCAN+U single point (20 atoms, 36 k-points, spin-polarised): 43 s on 4 vCPUs (Intel Xeon).", "UppASD, classical Heisenberg Monte Carlo temperature scan with the model's ground state and spin waves (2 spins and 12 couplings per cell, supercells of some thousands of spins): 18 s on 16 vCPUs (AMD EPYC).", "Together these used 1.8 vCPU-hours."]}}